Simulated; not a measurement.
{"formula": "In7AlP8", "space_group": "F-43m", "property": "Pockels effect", "method": {"name": "r²SCAN perturbation theory for χ⁽²⁾, the Raman tensors and the Born charges, and r²SCAN+rVV10 finite displacements for the vibrations at Γ, in a clamped cell at 0 K and at low optical frequency", "program": "The DFT code, with our own scripts for combining those by Veithen, Gonze and Ghosez's formula", "known_error": "In our tests on three crystals whose gaps in r²SCAN are under 1.5 eV, CdSe's r was 0.9 times the measured one, GaAs's 1.4 times, and CuCl's had the wrong sign."}, "notes": ["r is in Voigt's notation, with x, y and z along a, b and c. Symmetry gives the entries that aren't listed, and all change sign in the inverted crystal.", "Each largest value is over all polarisations of the light and directions of the field. The field's sense, which isn't given, is the one that makes r positive, and its parts' signs follow that.", "A field E changes the refractive index n by −n³rE/2.", "A direction in square brackets is a lattice vector's.", "The remaining notes are on the crystal's structure and ground state.", "The gap in r²SCAN+rVV10 is typically 20 to 30% too narrow, by our tests."], "structure": {"cell": {"a": 11.663}, "sites": [["In", "4a", 0, 0, 0], ["In", "24g", 0.0006, 0.25, 0.25], ["Al", "4b", 0.5, 0.5, 0.5], ["P", "16e", 0.3806, 0.3806, 0.3806], ["P", "16e", 0.875, 0.875, 0.875]], "relaxed_in": "r²SCAN+rVV10", "starting_structure": "an ordered model of a disordered alloy, made by putting other elements into a structure from the Materials Project or the Crystallography Open Database and relaxing it with the learned potential PET-OMat"}, "values": {"largest_r_pm_per_V": 2.34, "largest_n3r_pm_per_V": 65.2, "largest_n3r_over_the_permittivity_along_the_field_pm_per_V": 5.43, "of_the_largest_r": {"light_polarised": "along [111]", "field": "along [111]", "electrons_part_pm_per_V": 2.99, "ions_part_pm_per_V": -0.66, "clamped_permittivity_along_the_field": 12.0, "vibrations_that_give_most": [{"frequency_cm-1": 305, "part_pm_per_V": -0.66, "kinetic_energy": "83% on P and 17% on In"}]}, "r_pm_per_V": {"r41": 2.02}, "electrons_parts_pm_per_V": {"r41": 2.59}, "ions_parts_pm_per_V": {"r41": -0.57}, "refractive_index": 3.034}, "ground_state": {"method": "r²SCAN+rVV10", "program": "dft", "energy_above_hull_meV_per_atom": 9, "magnetic_order": "none"}, "notes_on_the_results": {"notes": ["The electrons' response keeps r²SCAN's own gap, which is about 1.4 eV on its k-mesh, though a mesh can miss the band edges. The cell is clamped, as above its acoustic resonances, so the part that a piezoelectric strain adds is left out.", "The product n³r is largest for about the same light and field as r.", "The ratio of n³r to the clamped permittivity along the field is largest for about the same light and field as r."]}, "run_times": {"this_property": ["r²SCAN DFPT Raman tensors and χ⁽²⁾ with their ground state (16 atoms, 3×3×3 k-mesh, 6×6×6 k-mesh for the density and further k-points of its own for the field's response): 2.5 min on 16 vCPUs (AMD EPYC).", "r²SCAN+rVV10 finite-difference Γ-point phonons with their ground state (16 atoms, 4×4×4 k-mesh): 54 s on 16 vCPUs (AMD EPYC).", "r²SCAN DFPT permittivity and Born charges with their ground state (16 atoms, 4×4×4 k-mesh, 4×4×4 k-mesh for the density and further k-points of its own for the field's response): 43 s on 16 vCPUs (AMD EPYC).", "Together these used 65 vCPU-minutes."]}}